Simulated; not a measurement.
{"formula": "Ba3Ga3N5", "space_group": "C2/c", "property": "band gap under pressure", "method": {"name": "r²SCAN, from cells of slightly less and more volume with the shape and atoms relaxed, at 0 K", "program": "dft", "known_error": "In our tests of r²SCAN on nine mostly stiff crystals without moments, the gap's dE/d ln V was on average 1.0 eV from the measured one and its dE/dP 7 meV per GPa, though a soft crystal's error per GPa can be many times that."}, "notes": ["The remaining notes are on the crystal's structure and ground state.", "The gap in r²SCAN is typically 20 to 30% too narrow, by our tests."], "caution": "The crystal's structure or ground state is in some doubt; see the notes after the results.", "structure": {"cell": {"a": 16.783, "b": 8.333, "c": 11.651, "beta": 109.81}, "sites": [["Ba", "4e", 0, 0.1554, 0.25], ["Ba", "4e", 0, 0.6617, 0.25], ["Ba", "8f", 0.189, 0.4096, 0.3841], ["Ba", "8f", 0.206, 0.1248, 0.8374], ["Ga", "8f", 0.0793, 0.0675, 0.9984], ["Ga", "8f", 0.0796, 0.4355, 0.0568], ["Ga", "8f", 0.0977, 0.245, 0.5497], ["N", "8f", 0.0302, 0.3987, 0.4211], ["N", "8f", 0.0446, 0.0743, 0.617], ["N", "8f", 0.137, 0.2682, 0.0031], ["N", "8f", 0.1514, 0.1033, 0.4612], ["N", "8f", 0.1564, 0.4079, 0.6735]], "relaxed_in": "r²SCAN", "starting_structure": "a measured one from the Crystallography Open Database"}, "values": {"gap_slope_with_pressure_meV_per_GPa": 42.2, "gap_slope_with_log_volume_eV": -3.56, "least_direct_gap_slope_with_log_volume_eV": -4.06, "hydrostatic_bulk_modulus_GPa": 84.3}, "ground_state": {"method": "r²SCAN", "program": "dft", "energy_above_hull_meV_per_atom": 8, "band_gap_eV": 1.93, "magnetic_order": "none"}, "notes_on_the_results": {"notes": ["With 2% less and more volume (steps of 0.02 in ln V), and the shape and atoms relaxed, the pressure changes by +1.77 and −1.60 GPa, which is a bulk modulus of 84.3 GPa. Each 1% of volume changes a by 0.35%, b by 0.25% and c by 0.36%, and the angles too.", "The r²SCAN gap changes by +70 meV when squeezed and by −72 meV when stretched, so dE/d ln V is −3.56 eV and dE/dP is 42.2 meV per GPa.", "The least direct gap changes by +81 meV when squeezed and by −82 meV when stretched, so its dE/d ln V is −4.06 eV and its dE/dP is 48.1 meV per GPa.", "The remaining notes are on the crystal's structure and ground state.", "Learned potentials relaxed some other structures of this formula and put them higher, and DFT didn't calculate them, so one may still be lower."]}, "run_times": {"this_property": ["r²SCAN relaxation in a fixed cell, 7 runs (44 atoms, 72 k-points): from 41 s (3 steps) to 65 s (5 steps) on 16 vCPUs (AMD EPYC), summing to 6.3 min.", "r²SCAN single point with band energies, 3 runs (44 atoms, 15 k-points, bands at 30 k-points): 23 to 33 s each on 16 vCPUs (AMD EPYC), summing to 80 s.", "Together these used 2.0 vCPU-hours."]}}